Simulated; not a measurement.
{"formula": "Ni3O4", "space_group": "Cmmm", "property": "band gap", "method": {"name": "HSE06, without phonons or spin–orbit coupling", "program": "dft", "known_error": "In our tests on 44 magnetic insulators of 3d metals, HSE06 missed the measured gap, mostly an edge of absorption, by 0.7 eV on average, and was usually too wide."}, "notes": ["Whether the gap is direct is judged in the zone of the magnetic cell, which is twice as large as the crystal's primitive cell and folds its bands.", "The remaining notes are on the crystal's structure and ground state.", "r²SCAN+U can choose the wrong magnetic order, or give one to a crystal that really has none."], "values": {"band_gap_eV": 2.25, "gap_type": "indirect", "least_direct_gap_eV": 2.4, "sizes_of_the_largest_moments_within_atomic_spheres_μB": {"Ni": 1.69}}, "structure": {"cell": {"a": 5.942, "b": 8.202, "c": 2.847}, "sites": [["Ni", "2a", 0, 0, 0], ["Ni", "4f", 0.25, 0.25, 0.5], ["O", "4h", 0.2067, 0, 0.5], ["O", "4i", 0, 0.227, 0]], "relaxed_in": "r²SCAN+U (U = 2.4 eV on Ni)", "starting_structure": "a calculated one from the Materials Project"}, "ground_state": {"method": "r²SCAN+U", "program": "dft", "energy_above_hull_meV_per_atom": 10, "band_gap_eV": 1.21, "magnetic_order": "antiferromagnetic"}, "run_times": {"this_property": ["HSE06 single point with band energies (14 atoms, 4×4×4 k-mesh, bands at 1 k-point, spin-polarised): 4.5 min on 16 vCPUs (Intel Xeon)."]}}